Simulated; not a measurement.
{"material": "A free film of tetragonal (P4₂/nmc) ZrO2 with (110) faces, 6 layers of cations thick, at its crystal's own lattice, with 1 × (HF taken up) on each face of the cell", "series": ["A free film of tetragonal (P4₂/nmc) ZrO2 with (110) faces, 6 layers of cations thick, at its crystal's own lattice, with both faces ended alike. What changes is the ending.", "A free film of a compound in the phase tetragonal (P4₂/nmc) with (110) faces, 6 layers of cations thick, at its crystal's own lattice, with 1 × (HF taken up) on each face of the cell. What changes is the compound.", "A free film of ZrO2 with faces that come from the fluorite cube's {100}, 6 layers of cations thick, at its crystal's own lattice, with 1 × (HF taken up) on each face of the cell. What changes is the phase and its face.", "A free film of tetragonal (P4₂/nmc) ZrO2 with (110) faces, 6 layers of cations thick, at its crystal's own lattice, with n × (HF taken up) on each face of the cell. What changes is the number n."], "method": "Plane-wave PAW DFT in VASP 6.6.1, with static nuclei and a 600 eV cutoff, on a neutral periodic film of Zr12O24F2H2 with 14 Å of vacuum and a dipole correction. It was cut from the crystal's r²SCAN+rVV10 structure (indexed on a cell of 3.595, 3.595 and 5.204 Å at 90.0°, 90.0° and 90.0°), with a face of 5.084 × 5.204 Å at 90.0°. Energies are on a 2×2 k-mesh that is shifted off Γ. Levels are on a 2×2 one with Γ, which can miss a band's edge, and so are HSE06's energies, as differences from r²SCAN+rVV10's. One-shot HSE06 is HSE06's energy and levels on r²SCAN+rVV10's orbitals, without self-consistency. There is no vibrational energy, substrate or electrode. The learned potential PET-MAD, with an electrostatic term of ours, relaxed 423 arrangements of a face on 1 cut of the crystal, with the inside held, and then 48 whole films. It also relaxed 4 starts made from the forms that like films take at another thickness or strain, in a smaller cell or in a like compound. With steps from PET-MAD, r²SCAN+rVV10 relaxed 6 structures, and this is the lowest that keeps the phase. The others ended +0.01, +0.03, +0.05, -1.79 and -1.94 eV from it. No larger cell was searched, and no other phase unless this film or a like one fell into it. Every atom was free, with no symmetry. The other functionals' values are single points on that structure and on its crystal's. By our own marks, a film keeps its phase if at most a twentieth of its middle layers' bonds break, as few are new, and as vectors they lie within 0.3 Å of the crystal's on average, and keep 40% of the differences between their lengths. A bond that moves by over 1.2 Å counts as broken.", "known_errors": ["We have no measured energy for this sort of ending.", "The crystals' ionisation energies in HSE06, one-shot or self-consistent, against 9 from photoemission on oxides and GaN: 7% off on average (our mark is 10%), and 3 are too large in size; the changes between them are 71% off (mark 50%), and 24 of 27 go the right way. This missed our marks.", "A search with twice the effort, from another seed, found a lower form, by over 0.02 J/m², in 3 of 34 films with an ending or moved ions that keep their phase. The largest gain was 0.09 J/m², or 8% of their mean surface energy.", "The records give the forms so found, but a film with no such start may have missed as much.", "With hydrogen on the faces, the levels depend on which of several nearly tied arrangements is lowest. In 33 of our first 94 watered films with several forms, those within 0.1 eV of each other differed by over 0.5 eV in the vacuum's step, and by up to 1.9 eV, or 30% of an ionisation energy.", "In PBEsol, Quantum ESPRESSO's energies for each area differ from VASP's by 1.1% on average, in 82 of our bare films.", "On average over the 319 of our bare ZrO2 films that had both, one-shot HSE06 differs from self-consistent HSE06 by 0.2% in the energy for each area, +0.05 eV (+0.6%) in the ionisation energy and +0.12 eV (+2.4%) in the gap."], "doubts": ["Some of these results are doubtful; see the notes after them."], "thickness_at_the_crystal's_density_nm": 1.53, "r²SCAN+rVV10_phase": "Of the 48 bonds that its middle has as cut, it has broken 0, and it has made 0 new. As vectors they lie 0.13 Å from the crystal's, and have 89% of the differences between their lengths. The coordination there is 6.5. So it keeps its phase. It is only metastable, as another film that was found lies 1.94 eV a cell (162 meV per cation) lower in r²SCAN+rVV10, at the same lattice. Of the 48 bonds that that one's middle has as cut, it has broken 6, and it has made 0 new. As vectors they lie 0.70 Å from the crystal's, and have 41% of the differences between their lengths. The coordination there is 6.7. So it has left its phase, as it was cut. Of the compound's crystals that we calculated, each turned and strained to fit, the nearest to its middle is monoclinic (P2₁/c), with the atoms a root-mean-square 0.15 Å off, and the next is non-polar orthorhombic (Pbcn), at 0.31 Å.", "energies": {"about": "The film's energy over that of its crystal and the gases, for the area of its two faces, so it's their mean. The cell takes up 2 HF, as free molecules at 0 K.", "surface_energy_J_per_m2": {"r²SCAN+rVV10": 0.662, "r²SCAN": 0.483, "PBEsol": 0.501, "LDA": 0.548, "one-shot HSE06": 0.494, "HSE06": 0.491, "spread_as_percent_of_the_main_value": 27}, "the_compound's_usual_phase": "monoclinic (P2₁/c)", "the_film's_energy_over_that_phase's_crystal_and_the_gases_meV_per_cation": {"r²SCAN+rVV10": 243.1, "r²SCAN": 212.8, "PBEsol": 216.4, "LDA": 205.4, "one-shot HSE06": 232.6, "HSE06": 230.5}, "its_own_crystal's_part_of_that_meV_per_cation": {"r²SCAN+rVV10": 60.9, "r²SCAN": 79.8, "PBEsol": 78.7, "LDA": 54.7, "one-shot HSE06": 96.6, "HSE06": 95.3}, "coverage": "3.78 × (HF taken up) per nm²", "energy_of_the_change_from_the_bare_film_eV": {"for": "each (HF taken up)", "r²SCAN+rVV10": -2.436, "r²SCAN": -2.296, "PBEsol": -2.186, "LDA": -2.649, "one-shot HSE06": -2.131, "HSE06": -2.136, "methods_agree_on_the_sign": "yes"}}, "r²SCAN+rVV10_stress": {"about": "The film's stress beyond its crystal's, as the mean of its two faces. It's positive where a face would shrink, and x is along the cell's first axis.", "surface_stress_N_per_m": {"xx": 1.43, "yy": 3.48, "xy": 0.02}}, "levels_eV": {"the_top's_vacuum_over_the_bottom's": {"r²SCAN+rVV10": -0.01, "r²SCAN": -0.01, "PBEsol": -0.01, "LDA": -0.01, "HSE06": -0.01}, "about_the_edges": "Against the vacuum beside each face. The film's own edges are its last filled and first empty levels, wherever in the film they lie. The crystal's edges are those of the bulk, placed by the mean potential at the middle layers' cations, so they leave out surface states and confinement.", "the_film's_own_edges": {"r²SCAN+rVV10": {"top": {"ionisation_energy": 7.73, "electron_affinity": 3.4}, "bottom": {"ionisation_energy": 7.73, "electron_affinity": 3.41}, "gap": 4.32}, "one-shot HSE06": {"top": {"ionisation_energy": 8.51, "electron_affinity": 2.9}, "bottom": {"ionisation_energy": 8.51, "electron_affinity": 2.91}, "gap": 5.61}, "HSE06": {"top": {"ionisation_energy": 8.5, "electron_affinity": 3.02}, "bottom": {"ionisation_energy": 8.51, "electron_affinity": 3.03}, "gap": 5.48}}, "the_crystal's_edges": {"r²SCAN+rVV10": {"top": {"ionisation_energy": 8.05, "electron_affinity": 3.47}, "bottom": {"ionisation_energy": 8.05, "electron_affinity": 3.48}, "gap": 4.58}, "one-shot HSE06": {"top": {"ionisation_energy": 8.77, "electron_affinity": 2.98}, "bottom": {"ionisation_energy": 8.78, "electron_affinity": 2.98}, "gap": 5.79}, "HSE06": {"top": {"ionisation_energy": 8.81, "electron_affinity": 3.11}, "bottom": {"ionisation_energy": 8.81, "electron_affinity": 3.12}, "gap": 5.7}}, "change_in_the_crystal's_ionisation_energy_from_the_bare_film_as_the_faces'_mean": {"r²SCAN+rVV10": -0.04, "one-shot HSE06": -0.05, "HSE06": -0.03, "methods_agree_on_the_sign": "too close to tell"}}, "r²SCAN+rVV10_structure": {"about": "Coordinations are Hoppe's effective ones, with their weighted bond lengths. An anion's charge is Bader's, with its hydrogens'. A face's anions are those down to 1.2 Å under its outer layer of cations.", "space_group_within_0.05_A": "P2_1", "its_cut_leaves_two_like_faces": true, "the_crystal": {"coordination": 6.7, "bond_A": 2.156, "bader_charge_e": 2.69, "anions": ["8 O on 4 cations at 2.23 Å, -1.34 e"]}, "layers_of_cations_from_the_top": {"coordination": [6.1, 6.9, 6.5, 6.5, 6.9, 6.1], "bond_A": [2.124, 2.175, 2.153, 2.153, 2.174, 2.124], "bader_charge_e": [2.68, 2.69, 2.68, 2.68, 2.69, 2.68]}, "spacings_between_them_A": [2.607, 2.54, 2.558, 2.54, 2.606], "their_changes_from_the_crystal's_percent": [2.5, -0.1, 0.6, -0.1, 2.5], "each_face's_anions_and_any_foreign_ones_inside": {"top": ["1 F on 2 cations at 2.13 Å, -0.76 e", "1 O on 2 cations at 2.00 Å, -1.22 e", "1 O on 3 cations at 2.18 Å, -1.36 e", "1 OH on 2 cations at 2.22 Å, -0.69 e"], "bottom": ["1 F on 2 cations at 2.13 Å, -0.76 e", "1 O on 2 cations at 2.00 Å, -1.22 e", "1 O on 3 cations at 2.18 Å, -1.36 e", "1 OH on 2 cations at 2.22 Å, -0.69 e"]}, "cell_A": [[5.084, 0.0, 0.0], [0.0, 5.204, 0.0], [0.0, 0.0, 29.6]], "fractional_positions": {"H": "0.4169 0.9212 0.7636; 0.9165 0.0789 0.2364", "F": "0.7966 0.7022 0.7577; 0.2964 0.2987 0.2423", "O": "0.6911 0.2029 0.7524; 0.2922 0.8119 0.7477; 0.1826 0.3200 0.6923; 0.7038 0.7231 0.6745; 0.7121 0.2283 0.6668; 0.1793 0.8200 0.6615; 0.2236 0.2129 0.5934; 0.7488 0.7864 0.5870; 0.7386 0.2934 0.5833; 0.2439 0.7004 0.5825; 0.2382 0.2988 0.5024; 0.7405 0.1910 0.5003; 0.2405 0.8098 0.4996; 0.7380 0.7020 0.4974; 0.7437 0.3004 0.4175; 0.2384 0.7076 0.4167; 0.2486 0.2145 0.4129; 0.7234 0.7878 0.4065; 0.6787 0.1809 0.3384; 0.2117 0.7723 0.3332; 0.2032 0.2776 0.3254; 0.6822 0.6809 0.3075; 0.7917 0.1887 0.2522; 0.1907 0.7979 0.2476", "Zr": "0.5148 0.4795 0.7196; 0.9465 0.9887 0.7145; 0.9860 0.5041 0.6309; 0.4873 0.9831 0.6271; 0.9969 0.0072 0.5445; 0.5005 0.5018 0.5418; 0.0004 0.4990 0.4581; 0.4967 0.9937 0.4554; 0.9870 0.0178 0.3728; 0.4856 0.4967 0.3691; 0.4462 0.0119 0.2854; 0.0143 0.5213 0.2803"}}, "notes_on_the_results": {"doubts": ["Any faces with which it leaves its phase are passed over, so its faces needn't be those that it has at other thicknesses.", "The bare film that its change counts from is only metastable, 0.54 J/m² over one that has left the phase, in r²SCAN+rVV10.", "No barrier towards the lower film was calculated, so this one may only rest on a shoulder on the way there."]}, "run_times": ["a crystal's r²SCAN+rVV10 relaxation in VASP, with steps from PET-MAD, 10 runs (12 to 24 atoms): 274 to 1,537 s each on 16 vCPUs (AMD EPYC, Intel Xeon).", "a search of the faces with the learned potential PET-MAD, 5 runs (36 to 40 atoms): 191 to 454 s each on 16 vCPUs (AMD EPYC, Intel Xeon).", "a film's r²SCAN+rVV10 relaxation in VASP, with steps from PET-MAD, 9 runs (36 to 40 atoms): 524 to 1,263 s each on 16 vCPUs (AMD EPYC, Intel Xeon).", "relaxations with the learned potential PET-MAD, 7 runs (36 to 40 atoms): 33 to 82 s each on 8 vCPUs (AMD EPYC, Intel Xeon).", "a film's single points in VASP, in r²SCAN+rVV10, r²SCAN, PBEsol and the LDA, with Bader's charges by critic2, 2 runs (36 to 40 atoms): 605 to 767 s each on 16 vCPUs (AMD EPYC).", "a film's one-shot HSE06 single point in VASP, after one in r²SCAN+rVV10, 2 runs (36 to 40 atoms): 319 to 500 s each on 16 vCPUs (AMD EPYC).", "a film's HSE06 single point in VASP, after one in r²SCAN+rVV10, 2 runs (36 to 40 atoms): 2,732 to 3,015 s each on 32 vCPUs (AMD EPYC).", "a crystal's single points in VASP, in r²SCAN+rVV10, r²SCAN, PBEsol and the LDA, with Bader's charges by critic2 (12 atoms): 221 s on 8 vCPUs (AMD EPYC).", "a crystal's one-shot HSE06 single point in VASP, after one in r²SCAN+rVV10, 3 runs (12 atoms): 158 to 197 s each on 8 vCPUs (AMD EPYC).", "a crystal's HSE06 single point in VASP, after one in r²SCAN+rVV10 (12 atoms): 736 s on 16 vCPUs (AMD EPYC).", "a crystal's single points in VASP, in r²SCAN+rVV10, r²SCAN, PBEsol and the LDA, with Bader's charges by critic2, 2 runs (12 atoms): 155 to 179 s each on 16 vCPUs (AMD EPYC).", "a crystal's HSE06 single point in VASP, after one in r²SCAN+rVV10, 2 runs (12 atoms): 952 to 1,148 s each on 32 vCPUs (AMD EPYC).", "a crystal's r²SCAN+rVV10 relaxation in VASP, with steps from PET-MAD, 2 runs (12 atoms): 330 to 446 s each on 8 vCPUs (Intel Xeon).", "a molecule's r²SCAN+rVV10 relaxation in VASP, and its single points in the other functionals (2 atoms): 496 s on 16 vCPUs (AMD EPYC)."]}